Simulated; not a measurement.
{"formula": "CsSbSiS4", "space_group": "P2_1/m", "property": "orbital make-up of the electronic states", "method": {"name": "r²SCAN+rVV10, with Löwdin's projections of the states", "program": "our DFT code", "known_error": "In our tests on 61 crystals, our DFT code and VASP agreed within 0.05 eV on a centre and 1 point on a share nine times in ten, but another choice of orbitals often changes a share by 10 to 60% of itself, and typically moves a centre by 0.1 eV, or by 0.3 for an early metal's d and 0.7 for a metal's p."}, "notes": ["Our DFT code projects the states on free atoms' orbitals, made orthogonal by Löwdin's method, and our own script averages over energy, so counts and shares are approximate.", "A shell's centre is the mean energy of the middle 80% of its filled states, over all its element's atoms, and its marks are the means around their 10% and 90% points. Its count includes its share of the bonds, so a formally empty shell has one too.", "Energies are from the valence-band top, and states are counted down to −17 eV. A shell may have gaps between its marks, so its centre is a mean and needn't be a level. Weight in a distant band can pull a mark far out, and the centre too.", "The shares of the highest filled and the lowest empty state are means over any states that are degenerate with them. Those within 0.3 eV can differ, since a flatter band nearby can outweigh that state.", "The rest of the states lies in shells that aren't named, such as most elements' outer s, or in no orbital, as between the atoms. Most metals' empty p shells aren't projected on, so their neighbours' counts and shares take in part of that weight.", "The empty d shell of Cs isn't projected on, so the other atoms' shares take in part of that weight.", "These states are calculated without spin–orbit coupling, which would split Cs 5p and Sb 5p.", "The remaining notes are on the crystal's structure and ground state.", "The gap in r²SCAN+rVV10 is typically 20 to 30% too narrow, by our tests."], "values": {"filled_shells": {"Cs 5p": {"electrons_per_atom": 6.0, "centre_eV": -7.7, "lower_mark_eV": -7.8, "upper_mark_eV": -7.3}, "Sb 5s": {"electrons_per_atom": 1.9, "centre_eV": -7.84, "lower_mark_eV": -12.8, "upper_mark_eV": -0.9}, "Sb 5p": {"electrons_per_atom": 2.3, "centre_eV": null, "lower_mark_eV": null, "upper_mark_eV": -1.7}, "Si 3p": {"electrons_per_atom": 2.2, "centre_eV": null, "lower_mark_eV": null, "upper_mark_eV": -2.7}, "S 3p": {"electrons_per_atom": 4.7, "centre_eV": -2.29, "lower_mark_eV": -5.7, "upper_mark_eV": -0.5}}, "shares_within_0.3_eV_of_the_valence_band_top_percent": {"S 3p": 82, "Sb 5s": 12, "Sb 5p": 3, "Si 3p": 1, "the rest": 3}, "shares_within_0.3_eV_of_the_conduction_band_bottom_percent": {"Sb 5p": 50, "S 3p": 26, "Si 3p": 3, "Sb 5s": 1, "the rest": 20}, "shares_of_the_highest_filled_state_percent": {"S 3p": 81, "Sb 5s": 14, "Sb 5p": 2, "Si 3p": 1, "the rest": 2}, "shares_of_the_lowest_empty_state_percent": {"Sb 5p": 45, "S 3p": 26, "Si 3p": 3, "Sb 5s": 1, "the rest": 25}}, "structure": {"cell": {"a": 6.485, "b": 6.709, "c": 9.531, "beta": 110.78}, "sites": [["Cs", "2e", 0.2139, 0.25, 0.4416], ["Sb", "2e", 0.2766, 0.25, 1.0064], ["Si", "2e", 0.7249, 0.25, 0.8273], ["S", "2e", 0.9051, 0.25, 0.6879], ["S", "2e", 0.9261, 0.25, 0.0623], ["S", "4f", 0.4924, 0.4976, 0.2096]], "relaxed_in": "r²SCAN+rVV10", "starting_structure": "a calculated one from the Alexandria database"}, "ground_state": {"method": "r²SCAN+rVV10", "program": "our DFT code", "energy_above_hull_meV_per_atom": 22, "magnetic_order": "none"}, "notes_on_the_results": {"notes": ["Part of Sb 5p lies far down, among the s bands, which pull its lower mark down to −11.5 eV, and can pull its centre too, which comes out at −4.10 eV, so neither is given as a value.", "Part of Si 3p lies far down, among the s bands, which pull its lower mark down to −12.9 eV, and can pull its centre too, which comes out at −6.92 eV, so neither is given as a value.", "The highest energy at which Cs 5p holds most of the states is −7.50 eV, and the next band begins 0.65 eV above that.", "The remaining notes are on the crystal's structure and ground state.", "The crystal lies 22 meV per atom above another structure of this formula, one from our own calculations in space group P2_1."]}, "run_times": {"this_property": ["Our DFT code, r²SCAN+rVV10 single point with density of states (14 atoms, 48 k-points, 567-point k-mesh for the density of states): 43 s on 16 vCPUs (Intel Xeon)."]}}